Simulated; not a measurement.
{"formula": "Tb2Au5F21", "space_group": "P-1", "property": "orbital make-up of the electronic states", "method": {"name": "r²SCAN, with Löwdin's projections of the states", "program": "our DFT code", "known_error": "In our tests on 61 crystals, our DFT code and VASP agreed within 0.05 eV on a centre and 1 point on a share nine times in ten, but another choice of orbitals often changes a share by 10 to 60% of itself, and typically moves a centre by 0.1 eV, or by 0.3 for an early metal's d and 0.7 for a metal's p."}, "notes": ["Our DFT code projects the states on free atoms' orbitals, made orthogonal by Löwdin's method, and our own script averages over energy, so counts and shares are approximate.", "A shell's centre is the mean energy of the middle 80% of its filled states, over all its element's atoms, and its marks are the means around their 10% and 90% points. Its count includes its share of the bonds, so a formally empty shell has one too.", "What a shell has below the lowest energy that is counted, as in the 2s bands of N, O and F, is left out, so its count can be short.", "Energies are from the valence-band top, and states are counted down to −12 eV. A shell may have gaps between its marks, so its centre is a mean and needn't be a level. Weight in a distant band can pull a mark far out, and the centre too.", "The shares of the highest filled and the lowest empty state are means over any states that are degenerate with them. Those within 0.3 eV can differ, since a flatter band nearby can outweigh that state.", "The rest of the states lies in shells that aren't named, such as most elements' outer s, or in no orbital, as between the atoms. Most metals' empty p shells aren't projected on, so their neighbours' counts and shares take in part of that weight.", "The d shell of Tb is wide enough to take in part of the neighbours' states, so its weight in the filled states can be too high.", "These states are calculated without spin–orbit coupling, which would split Au 5d.", "The remaining notes are on the crystal's structure and ground state.", "Tb is calculated as trivalent, with its 4f electrons held in the core, so their moment and levels are left out. Its PAW file is pslibrary's, regenerated with an added f projector that was set by agreement with VASP.", "Tb's filled 4f level can really lie above the anions' bands, and narrow the gap greatly.", "The gap in r²SCAN is usually too narrow, unless a real 4f level lies inside it.", "With spin–orbit coupling a gap in r²SCAN is usually too narrow, so it needn't be nearer the real one than the gap without.", "The ground state's values with spin–orbit coupling are our DFT code's without it, plus the changes that VASP finds in r²SCAN, since our DFT code can't add it with our PAW files that hold 4f electrons in the core."], "caution": "The crystal's structure or ground state is in some doubt; see the notes after the results.", "values": {"filled_shells": {"Tb 5d": {"electrons_per_atom": 0.9, "centre_eV": -3.82, "lower_mark_eV": -6.1, "upper_mark_eV": -1.6}, "Au 5d": {"electrons_per_atom": 8.6, "centre_eV": -2.73, "lower_mark_eV": -5.9, "upper_mark_eV": -0.3}, "F 2p": {"electrons_per_atom": 5.5, "centre_eV": -2.84, "lower_mark_eV": -5.5, "upper_mark_eV": -0.6}}, "shares_within_0.3_eV_of_the_valence_band_top_percent": {"F 2p": 58, "Au 5d": 41, "the rest": 2}, "shares_within_0.3_eV_of_the_conduction_band_bottom_percent": {"Au 5d": 50, "F 2p": 41, "Tb 5d": 2, "the rest": 6}, "shares_of_the_highest_filled_state_percent": {"F 2p": 58, "Au 5d": 40, "the rest": 2}, "shares_of_the_lowest_empty_state_percent": {"Au 5d": 51, "F 2p": 40, "Tb 5d": 2, "the rest": 7}}, "structure": {"cell": {"a": 7.848, "b": 9.049, "c": 11.883, "alpha": 89.11, "beta": 87.04, "gamma": 87.2}, "sites": [["Tb", "2i", 0.1661, 0.1834, -0.0026], ["Tb", "2i", 0.1782, 0.3117, 0.4942], ["Au", "2i", 0.0576, 0.5077, 0.7876], ["Au", "2i", 0.0606, 0.9813, 0.7007], ["Au", "2i", 0.3152, 0.7209, 0.4052], ["Au", "2i", 0.3363, 0.7759, 0.0938], ["Au", "2i", 0.471, 0.7487, 0.7616], ["F", "1a", 0, 0, 0], ["F", "1g", 0, 0.5, 0.5], ["F", "2i", 0.0073, 0.1409, 0.4201], ["F", "2i", 0.0727, 0.398, 0.0891], ["F", "2i", 0.0836, 0.1207, 0.1889], ["F", "2i", 0.0937, 0.3848, 0.3103], ["F", "2i", 0.0736, 0.7239, 0.3753], ["F", "2i", 0.0995, 0.7322, 0.0735], ["F", "2i", 0.1455, 0.1086, 0.8115], ["F", "2i", 0.2006, 0.4153, 0.6686], ["F", "2i", 0.2052, 0.0835, 0.592], ["F", "2i", 0.2033, 0.3983, 0.8892], ["F", "2i", 0.2854, 0.7154, 0.8674], ["F", "2i", 0.3153, 0.7396, 0.6444], ["F", "2i", 0.3256, 0.9661, 0.0138], ["F", "2i", 0.3357, 0.5089, 0.4432], ["F", "2i", 0.3039, 0.9231, 0.3602], ["F", "2i", 0.3556, 0.5938, 0.1761], ["F", "2i", 0.3477, 0.2116, 0.3511], ["F", "2i", 0.3788, 0.2425, 0.1121], ["F", "2i", 0.4281, 0.1859, 0.884], ["F", "2i", 0.4458, 0.2682, 0.565]], "relaxed_in": "r²SCAN", "starting_structure": "a measured one from the Crystallography Open Database"}, "ground_state": {"method": "r²SCAN", "program": "our DFT code", "energy_above_hull_meV_per_atom": 0, "magnetic_order_without_4f_moments": "none"}, "notes_on_the_results": {"notes": ["The remaining notes are on the crystal's structure and ground state.", "The ground state's band edges weren't searched for again with spin–orbit coupling, so its gap with that may be too wide."]}, "run_times": {"this_property": ["Our DFT code, r²SCAN single point with density of states (56 atoms, 36 k-points, 210-point k-mesh for the density of states): 4.0 min on 16 vCPUs (AMD EPYC)."]}}